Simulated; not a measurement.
{"formula": "Ba2SnO4", "space_group": "I4/mmm", "property": "point defect", "of": {"defect": "O vacancy", "site": ["O", "4e", 0, 0, 0.1552]}, "method": {"name": "HSE06 supercell at one k-point, with the atoms held where r²SCAN left them after a search in PBEsol, and corrected for its size", "program": "VASP 6.6.1, with our DFT code for the band gap and the permittivities, and pydefect 0.10.1 for the correction", "known_error": "Seven anion vacancies' levels were 0.5 eV from measured ones on average."}, "notes": ["VASP then ran HSE06 on three of the defect's structures and on the perfect cell, with the atoms held. Those are the states that were stable in r²SCAN or might become so, and the hybrid hasn't tested any other charge. The valence-band top is the perfect cell's highest level, moved by r²SCAN's step from its k-point to the true top, and the gap of 4.4 eV is HSE06's by our DFT code. These values leave out spin–orbit coupling, which hardly changes the ground state's gap.", "The remaining notes are on the crystal's structure and ground state.", "The gap in r²SCAN is typically 20 to 30% too narrow, by our tests."], "caution": "Some of these results are doubtful; see the notes after them.", "structure": {"cell": {"a": 4.159, "c": 13.311}, "sites": [["Ba", "4e", 0, 0, 0.3538], ["Sn", "2a", 0, 0, 0], ["O", "4c", 0, 0.5, 0], ["O", "4e", 0, 0, 0.1552]], "relaxed_in": "r²SCAN", "starting_structure": "a measured one from the Crystallography Open Database"}, "values": {"host_band_gap_eV": 4.37, "stable_charges": [2, 1, 0], "further_charges_may_be_stable": true, "transition_levels": [{"charges": "+2/+1", "above_valence_band_eV": 2.61, "below_conduction_band_eV": 1.76}, {"charges": "+1/0", "above_valence_band_eV": 2.79, "below_conduction_band_eV": 1.58}]}, "ground_state": {"method": "r²SCAN", "program": "our DFT code", "energy_above_hull_meV_per_atom": 0, "magnetic_order": "none"}, "notes_on_the_results": {"notes": ["Charges from +2 to 0 were calculated, in a supercell of 63 atoms whose images lie 11.1 Å apart. There, at one k-point, VASP relaxed six defect structures with PBEsol, and then, with r²SCAN, the best at each charge that the defect held. A relaxation stops, often at its first step in the second functional, once it is predicted to gain under 4 meV more in the first or 8 meV in the second, and that gain is counted. One that runs out of steps may have up to 50 meV left. The size correction (after Kumagai and Oba) uses a static permittivity of 12.9 to 19.6 by axis. Of two sites it is on the one that is lowest at a charge of +2, by 0.18 eV in PBEsol. Its other charges were started only there, and on another site its levels may differ.", "As the Fermi level rises through the gap, the defect's charge goes from +2 to +1, then 0. (+2/+1) lies 2.61 eV above the valence-band top and 1.76 eV below the conduction-band bottom. (+1/0) lies 2.79 eV above the valence-band top and 1.58 eV below the conduction-band bottom. No negative state was found to be stable in the gap.", "Counting from the valence-band top, the study from r²SCAN's energies, in the same gap, has (+2/+1) at 2.57 eV; (+1/0) at 2.79 eV.", "At a charge of +2, its nearest Sn (at first 2.07 Å away) moves about 0.2 Å outwards. At a charge of +1, with one unpaired electron and 30% of the atoms' spin on one Sn, its nearest Sn (at first 2.07 Å away) moves by under 0.05 Å on average. At a charge of 0, its nearest Sn (at first 2.07 Å away) moves about 0.25 Å inwards.", "No run was made at a negative charge, since the search stops where PBEsol shows no level of the defect's own for more electrons, so such a state isn't ruled out.", "The charge +1 is stable by only 0.09 eV, which is within this method's error, so it may not be stable at all. HSE06 often makes so wide a gap too narrow, by a few tenths of an eV or, in the widest, by over 2 eV, so levels may lie further from one edge or both than is given, and one just inside the true gap may be missed."]}, "run_times": {"this_property": ["Our DFT code, r²SCAN single point (7 atoms, 72 k-points): 4 s on 4 vCPUs (Intel Xeon).", "Our DFT code, HSE06 single point with band energies (7 atoms, 75 k-points, bands at 4 k-points): 42 s on 16 vCPUs (Intel Xeon).", "Our DFT code, r²SCAN single point with band energies (7 atoms, 147 k-points, bands at 4 k-points): 4 s on 4 vCPUs (Intel Xeon).", "Our DFT code, r²SCAN DFPT Γ-point phonons, permittivity and Born charges with their ground state (7 atoms, 72 k-points, 72-point k-mesh for the field's response in a reduced basis): 4.4 min on 4 vCPUs (Intel Xeon).", "pydefect, finite-size charge corrections, 9 runs: 2 to 3 s each on 4 vCPUs, summing to 20 s.", "Its runs, timed or not, include those on the perfect crystal, and the semilocal search for the defect's structures."]}}